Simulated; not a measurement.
{"formula": "EuMgPb", "space_group": "Pnma", "property": "Bader charges", "method": {"name": "r²SCAN, with Bader's analysis of the density", "program": "our DFT code", "known_error": "In our tests on over 100 crystals, our DFT code's and VASP's mean charges of an element differed by 0.01 e in the median, and by about 0.3 e at most, in perchlorates, where our DFT code's match a calculation with all the electrons."}, "notes": ["A Bader charge is not an oxidation state: in a salt it's usually smaller, and in an alloy it also counts how the atoms share the space.", "Our own script averages the atoms' charges, and gives any maximum of the density on a bond between two like atoms of a non-metal or metalloid to those atoms.", "Electrons between the atoms, as in an electride, count as an atom's unless the density has a maximum there.", "The values leave out spin–orbit coupling.", "The remaining notes are on the crystal's structure and ground state.", "r²SCAN puts Eu's filled 4f levels too high, which narrows the gap of a compound of divalent Eu or closes it, and its volume can be 5% too small.", "r²SCAN can choose the wrong magnetic order in a metal."], "caution": "The crystal's structure or ground state is in some doubt; see the notes after the results.", "structure": {"cell": {"a": 8.039, "b": 4.851, "c": 8.963}, "sites": [["Eu", "4c", 0.0143, 0.25, 0.191], ["Mg", "4c", 0.1485, 0.25, 0.5661], ["Pb", "4c", 0.2697, 0.25, 0.8914]], "relaxed_in": "r²SCAN", "starting_structure": "a calculated one from the Materials Project"}, "values": {"mean_charges_e": {"Eu": 1.2, "Mg": 1.35, "Pb": -2.55}, "mean_basin_volumes_Å3": {"Eu": 24.1, "Mg": 9.7, "Pb": 53.6}}, "ground_state": {"method": "r²SCAN", "program": "our DFT code", "energy_above_hull_meV_per_atom": 0, "magnetic_order": "ferromagnetic", "kind_of_order_is_decided_in_this_method": false}, "notes_on_the_results": {"notes": ["The remaining notes are on the crystal's structure and ground state.", "The magnetic order is undecided, since the lowest states are too close to rank with confidence.", "Spin–orbit coupling takes the ground state's density of states at the Fermi level from 0.28 to 0.65 per eV per atom. So large a change may come from a sharp peak, and is then unreliable."]}, "run_times": {"this_property": ["Our DFT code, r²SCAN single point with Bader charges (12 atoms, 256 k-points, spin-polarised): 79 s on 16 vCPUs (AMD EPYC)."]}}